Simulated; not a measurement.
{"formula": "Li3Ca2IrO6", "space_group": "C2/m", "property": "refractive index and optical absorption", "method": {"name": "r²SCAN by independent particles, moved to HSE06's gap, without excitons, local fields, phonons or spin–orbit coupling", "program": "dft", "known_error": "We have no test on magnets, and in our tests on 54 other crystals with direct gaps over 1.2 eV, it missed the refractive index measured below the gap by 3% on average."}, "notes": ["Spin–orbit coupling, which is left out, may change the gap and this spectrum.", "The onsets share the error of HSE06's gap. In our one test on a magnet of a 4d or 5d metal HSE06's gap was about 2 eV wider than the measured one, and in 44 magnetic insulators of 3d metals it missed by 0.7 eV on average.", "Coordinates of k are in the reciprocal axes of the conventional cell.", "The remaining notes are on the crystal's structure and ground state.", "The magnetic orders were compared without spin–orbit coupling, which is strong on Ir, and can change which is lowest.", "r²SCAN can choose the wrong magnetic order, or give one to a crystal that really has none."], "caution": "Some of these results are doubtful; see the notes after them.", "structure": {"cell": {"a": 5.462, "b": 9.933, "c": 5.22, "beta": 108.15}, "sites": [["Li", "2a", 0, 0, 0], ["Li", "4g", 0, 0.3769, 0], ["Ca", "4h", 0, 0.1682, 0.5], ["Ir", "2d", 0, 0.5, 0.5], ["O", "4i", 0.2676, 0, 0.7376], ["O", "8j", 0.2102, 0.3587, 0.7382]], "relaxed_in": "r²SCAN", "starting_structure": "a guess, made by putting other elements into a structure that a learned potential had relaxed, and scaling its cell"}, "values": {"refractive_index_at_long_wavelengths": 2.15, "electronic_permittivity": 4.61, "refractive_index_at_589_nm": 1.28, "refractive_index_at_589_nm_by_polarisation": {"at 36° from a": 0.83, "at 44° from b": 1.36, "at 46° from b": 1.67}, "birefringence_at_long_wavelengths": 0.087, "birefringence_at_589_nm": 0.841, "abbe_number": null, "onset_of_direct_absorption_at_1_per_μm_eV": 1.82, "onset_above_band_gap_eV": 0.07, "onset_of_direct_absorption_at_10_per_μm_eV": 1.84, "direct_absorption_at_589_nm_per_μm": 11, "efficiency_of_an_ideal_solar_cell_0.5_μm_thick_by_direct_absorption_percent": 11.7}, "ground_state": {"method": "r²SCAN", "program": "dft", "energy_above_hull_meV_per_atom": 49, "magnetic_order": "ferromagnetic", "kind_of_order_is_decided_in_this_method": false}, "notes_on_the_results": {"notes": ["Every transition is moved up by 1.29 eV, which makes the least direct gap 1.82 eV, as in HSE06. The band gap in HSE06 is 1.75 eV, and without phonons nothing is absorbed between the two.", "The transition across r²SCAN's least direct gap, at a point near k = (0.28, 0.35, 0.06), is weak: its Kane energy 2|p|²/m is 0.01 eV, as a mean over polarisations. No transition at that point up to 3.0 eV higher has a mean Kane energy of 1 eV. But absorption is strong just above that gap, so the transition across the least direct gap doesn't describe the edge.", "Up to 9 eV, the mean ε₂, smoothed by 0.1 eV, has peaks of 4.8 at 1.9 eV, 3.8 at 3.9 eV, 1.2 at 5.6 eV and 5.4 at 7.2 eV.", "Light of 589 nm lies above the direct gap, so the index there is the real part of a complex one, which we haven't tested and which can change fast with the wavelength. The mean index doesn't rise from 656 nm to 486, where it is 3.22 and 2.01, so it has no Abbe number.", "Sunlight (AM1.5G) offers 21.1 mA/cm² above the band gap of 1.75 eV, of which a film 500 nm thick on a mirror, with no reflection at its front, absorbs 8.9 by direct transitions. With only the radiative loss of a perfect absorber with that gap, a film's efficiency would be 11.7%. That is as uncertain as the absorption near the edge.", "The shift exceeds the gap that it corrects, so the strength of the absorption near the edge is uncertain. Where that absorption is strong, the index is uncertain too, even at long wavelengths. In a magnet one shift for all transitions is crude, and those within an ion's own shell, which colour many such crystals, are missing. Its magnetic order, with its orbitals, has less symmetry than the given structure, and so adds to any difference between polarisations. Domains, or warmth, would average that part out. If p, d or f levels of Ir form a band edge, spin–orbit coupling mixes them, which can brighten a weak or forbidden transition, though not one that parity forbids.", "HSE06 can hold up moments and open a false gap in a compound of a 4d or 5d metal that is really a metal, as many ruthenates and molybdates are.", "The remaining notes are on the crystal's structure and ground state.", "The magnetic order is undecided, since an order that lay near or below parallel spins in rougher runs has no final run on this structure.", "A distortion to a lower symmetry strains the crystal by up to 0.7% and shifts atoms by up to 0.05 Å, which is averaged out in the structure that is given.", "Without a U, the gap in r²SCAN of a compound with moments on an open d shell can be several times too narrow.", "By the formula's charges, its Ir has four 5d electrons, and in an octahedron spin–orbit coupling usually leaves such an ion with no moment (J = 0). So the real crystal may well have no moments on Ir, and no order of them. In our tests K₂OsBr₆ and Ba₂YIrO₆ kept their moments even with the coupling, though both are really non-magnetic (Warzanowski et al., doi:10.1103/PhysRevB.108.125120, 2023; and Hammerath et al., arXiv:1707.06027, 2017)."]}, "run_times": {"this_property": ["HSE06 single point with band energies (12 atoms, 4×4×4 k-mesh, bands at 7 k-points, spin-polarised): 52 s on 16 vCPUs (Intel Xeon).", "r²SCAN single point with independent-particle optics (12 atoms, 7×7×7 k-mesh, 89 bands, k·p interpolation between the k-points, spin-polarised): 55 s on 16 vCPUs (Intel Xeon).", "r²SCAN single point with independent-particle optics (12 atoms, 7×7×7 k-mesh, 1 k-point for the optics, 31 empty bands, spin-polarised): 47 s on 16 vCPUs (Intel Xeon).", "Together these used 41 vCPU-minutes."]}}